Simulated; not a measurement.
{"formula": "RbK3Ag2Sb2", "space_group": "Pm", "property": "band gap", "method": {"name": "HSE06, without phonons or spin–orbit coupling, but for the values that name the coupling", "program": "dft", "known_error": "In our tests on 80 compounds of Cu or Ag, HSE06 missed the measured gap by 0.35 eV on average, and was usually too narrow."}, "notes": ["The change that spin–orbit coupling makes to the gap is from HSE06 made self-consistent with it.", "Coordinates of k are in the reciprocal axes of the conventional cell."], "structure": {"cell": {"a": 6.56, "b": 6.246, "c": 6.87, "beta": 103.38}, "sites": [["Rb", "1a", 0, 0, 0], ["K", "1a", 0.3507, 0, 0.6641], ["K", "1b", 0.0692, 0.5, 0.3552], ["K", "1b", 0.7209, 0.5, 0.6909], ["Ag", "2c", 0.5384, 0.2504, 0.1785], ["Sb", "1a", 0.7931, 0, 0.4493], ["Sb", "1b", 0.2802, 0.5, 0.9099]], "relaxed_in": "r²SCAN+rVV10", "starting_structure": "a calculated one from the Open Quantum Materials Database"}, "values": {"band_gap_eV": 1.69, "gap_type": "indirect", "valence_top_at": "zone-boundary point k = (0.5, 0, −0.5)", "conduction_bottom_at": "Γ", "least_direct_gap_eV": 1.88, "least_direct_gap_at": "Γ", "band_gap_with_spin_orbit_eV": 1.66, "least_direct_gap_with_spin_orbit_eV": 1.85}, "ground_state": {"method": "r²SCAN+rVV10", "program": "dft", "energy_above_hull_meV_per_atom": 3, "band_gap_eV": 1.39, "band_gap_with_spin_orbit_eV": 1.37, "magnetic_order": "none"}, "run_times": {"this_property": ["HSE06 single point (8 atoms, 64 k-points): 26 s on 16 vCPUs (Intel Xeon).", "HSE06 single point with band energies (8 atoms, 18 k-points, bands at 1 k-point): 7 s on 16 vCPUs (AMD EPYC).", "HSE06+SOC single point with band energies (8 atoms, 18 k-points, bands at 1 k-point): 30 s on 16 vCPUs (AMD EPYC).", "Together these used 17 vCPU-minutes."]}}